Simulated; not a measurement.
{"formula": "Nb6Mo5Ru", "space_group": "Immm", "property": "relaxed structure and formation energy", "method": {"name": "r²SCAN", "program": "dft", "known_error": "On alloys and other crystals with few anions or none in our tests, it missed measured formation enthalpies by 0.05 eV per atom and volumes by 1.5% on average. Its competing phases and elements may have used any of our builds. Put on one zero, their energies agreed within 0.13 meV per atom in nine of ten, but about one magnetic run in fifty ended in another state."}, "notes": ["A learned potential took the relaxation's first steps, and DFT finished it. No distortion of lower symmetry was looked for, except any that an order of spins or orbitals brings, so the crystal may be unstable against one.", "The hull is built from a list of measured and predicted phases of these elements, in the same method. Most of those were relaxed by a learned potential and then loosely by DFT, which in a few left the potential's cell as it was.", "In our tests the cohesive energies of 22 transition metals missed by 0.4 eV per atom on average, and a compound carries its elements' errors in proportion.", "The states at the Fermi level are averaged over about 0.1 eV.", "A label such as Nb1 counts that element's sites, in the structure's order.", "The formation energy is relative to bcc Nb, bcc Mo and hcp Ru.", "Our list of phases has no other structure of this formula, so none was compared."], "structure": {"cell": {"a": 4.538, "b": 6.415, "c": 13.621}, "sites": [["Nb", "4g", 0, 0.2498, 0], ["Nb", "8l", 0, 0.25, 0.3337], ["Mo", "2b", 0, 0.5, 0.5], ["Mo", "4i", 0, 0, 0.1666], ["Mo", "4j", 0.5, 0, 0.3346], ["Ru", "2c", 0.5, 0.5, 0]], "relaxed_in": "r²SCAN", "before_relaxation": {"source": "a calculated one from the Alexandria database", "space_group": "Immm", "cell": {"a": 4.561, "b": 6.44, "c": 13.697}, "sites": [["Nb", "4g", 0, 0.2492, 0], ["Nb", "8l", 0, 0.2502, 0.3335], ["Mo", "2b", 0, 0.5, 0.5], ["Mo", "4i", 0, 0, 0.1667], ["Mo", "4j", 0.5, 0, 0.3347], ["Ru", "2c", 0.5, 0.5, 0]]}}, "values": {"formation_energy_eV_per_atom": -0.191, "energy_above_hull_meV_per_atom": 0, "cohesive_energy_eV_per_atom": 6.28, "band_gap_eV": 0.0, "states_at_fermi_level_per_eV_per_atom": 0.55, "unenhanced_sommerfeld_coefficient_mJ_per_K2_per_mol_of_atoms": 1.3, "density_g_per_cm3": 9.53, "volume_Å3_per_atom": 16.52, "magnetic_order": "none", "dimensions_of_bonding": 3, "is_polar": false, "nearest_neighbours_Å": {"Nb–Mo": 2.77, "Nb–Ru": 2.78}, "neighbours": {"Nb1": "6 Mo (2 at 2.77 and 4 at 2.78 Å), 2 Ru at 2.78 Å and 6 Nb (1 at 3.20 and 5 at 3.21 Å)", "Nb2": "7 Mo (6 at 2.78 and 1 at 2.80 Å), 1 Ru at 2.78 Å and 6 Nb (4 at 3.21 and 2 at 3.22 Å)", "Mo1": "8 Nb at 2.78 Å, 2 Ru at 3.21 Å and 4 Mo at 3.21 Å", "Mo2": "8 Nb at 2.78 Å and 6 Mo (4 at 3.21 and 2 at 3.22 Å)", "Mo3": "8 Nb (2 at 2.77, 4 at 2.78 and 2 at 2.80 Å), 2 Ru at 3.20 Å and 4 Mo (2 at 3.21 and 2 at 3.22 Å)", "Ru": "8 Nb at 2.78 Å and 6 Mo (4 at 3.20 and 2 at 3.21 Å)"}, "lowest_mixture_of_other_formulas": [{"formula": "Nb4Mo3Ru", "space_group": "Pmmm", "share_of_atoms": 0.667, "formation_energy_eV_per_atom": -0.21, "structure_is_from": "Alexandria"}, {"formula": "NbMo", "space_group": "Pm-3m", "share_of_atoms": 0.333, "formation_energy_eV_per_atom": -0.13, "structure_is_from": "OQMD"}], "energy_above_that_mixture_meV_per_atom": -7}, "notes_on_the_results": {"notes": ["The relaxed crystal is itself among the listed phases, one from Alexandria.", "No lower state came from starting with parallel or opposed spins."]}, "run_times": {"relaxation_and_ground_state": ["The learned potential PET-MAD, first guess at the structure, which DFT may not use (12 atoms): 12 s on 4 vCPUs (Intel Xeon).", "r²SCAN single point, 9 runs (12 atoms): from 12 s (160 k-points, light settings) to 23 s (160 k-points, spin-polarised, light settings) on 4 vCPUs (AMD EPYC), summing to 2.9 min.", "r²SCAN single point, 2 runs: 12 s (12 atoms, 480 k-points) and 15 s (24 atoms, 80 k-points, spin-polarised, light settings) on 16 vCPUs (AMD EPYC).", "r²SCAN relaxation, 2 runs (12 atoms): 10 s (192 k-points, 5 steps) and 17 s (480 k-points, 4 steps) on 16 vCPUs (AMD EPYC).", "r²SCAN single point with band energies (12 atoms, 240 k-points, bands at 194 k-points): 10 s on 16 vCPUs (Intel Xeon).", "Together these used 29 vCPU-minutes."]}}